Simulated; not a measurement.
{"formula": "ZnIn2TeSe3", "space_group": "P1", "property": "point defect", "of": {"defect": "Se vacancy", "site": ["Se", "1a", 0.6464, 0.6243, 0.7455]}, "method": {"name": "HSE06 supercell at one k-point, with the atoms held where r²SCAN+rVV10 left them after a search in PBEsol, and corrected for its size", "program": "VASP 6.6.1, with our DFT code for the band gap and the permittivities, and pydefect 0.10.1 for the correction", "known_error": "Seven anion vacancies' levels were 0.5 eV from measured ones on average."}, "notes": ["Charges from +2 to −2 were calculated, in a supercell of 49 atoms whose images lie 11.0 Å apart. There, at one mean-value k-point, away from Γ, VASP relaxed 15 defect structures with PBEsol, and then, with r²SCAN+rVV10, the best at each charge that the defect held. A relaxation stops, often at its first step in the second functional, once it is predicted to gain under 4 meV more in the first or 8 meV in the second, and that gain is counted. One that runs out of steps may have up to 50 meV left. The size correction (after Kumagai and Oba) uses a static permittivity of 10.3 to 11.1 by axis. Of three sites it is on the one that is lowest at a charge of +2, by 0.02 and 0.05 eV in PBEsol. Its other charges were started only there, and on another site its levels may differ.", "The remaining notes are on the crystal's structure and ground state.", "The gap in r²SCAN+rVV10 is typically 20 to 30% too narrow, by our tests."], "caution": "Some of these results are doubtful; see the notes after them.", "values": {"host_band_gap_eV": 1.66, "stable_charges": [2, 0], "further_charges_may_be_stable": true, "transition_levels": [{"charges": "+2/0", "above_valence_band_eV": 0.41, "below_conduction_band_eV": 1.24}]}, "structure": {"cell": {"a": 5.817, "b": 5.836, "c": 7.105, "alpha": 113.3, "beta": 113.18, "gamma": 90.82}, "sites": [["Zn", "1a", 0, 0, 0], ["In", "1a", 0.2588, 0.7745, 0.5139], ["In", "1a", 0.4881, 0.5154, 0.0026], ["Te", "1a", 0.8619, 0.3536, 0.2822], ["Se", "1a", 0.0892, 0.1414, 0.7466], ["Se", "1a", 0.385, 0.9214, 0.26], ["Se", "1a", 0.6464, 0.6243, 0.7455]], "relaxed_in": "r²SCAN+rVV10", "starting_structure": "a calculated one from the Open Quantum Materials Database"}, "ground_state": {"method": "r²SCAN+rVV10", "program": "our DFT code", "energy_above_hull_meV_per_atom": 9, "magnetic_order": "none"}, "notes_on_the_results": {"notes": ["VASP then ran HSE06 on five of the defect's structures and on the perfect cell, with the atoms held. Those are the states that were stable in r²SCAN or might become so, and the hybrid hasn't tested any other charge. The valence-band top is the perfect cell's highest level, moved by r²SCAN's step from its k-point to the true top, and the gap of 1.7 eV is HSE06's by our DFT code. These values leave out spin–orbit coupling, which narrows the ground state's gap by 0.10 eV.", "As the Fermi level rises through the gap, the defect's charge seems to go from +2 to 0. (+2/0) lies 0.41 eV above the valence-band top and 1.24 eV below the conduction-band bottom. It takes more than one electron at once (negative U), and there the charge +1 lies 0.45 eV higher. No negative state was found to be stable in the gap (though the crossing (0/−1) lies only 0.27 eV inside the conduction band).", "Counting from the valence-band top, the study from r²SCAN+rVV10's energies, in the same gap, has (+2/0) at 0.23 eV; (0/−2) at 1.65 eV.", "At a charge of +2, its nearest Zn (at first 2.47 Å away) moves about 0.7 Å outwards, and its 2 nearest In (at first 2.61 Å away) move about 0.75 Å outwards. At a charge of 0, its nearest Zn (at first 2.47 Å away) moves about 0.7 Å outwards, and its 2 nearest In (at first 2.61 Å away) move about 0.45 Å inwards.", "The study in r²SCAN has these doubts, which the hybrid hasn't tested. A separate search, for the crystal's doping limits, found this defect lower, with a formation energy at the valence-band top of 4.59 eV at a charge of −2, though perhaps on another site. So a stable charge or a level may be missing or wrong here."]}, "run_times": {"this_property": ["Our DFT code, r²SCAN single point (7 atoms, 4×4×4 k-mesh): 17 s on 4 vCPUs (AMD EPYC).", "Our DFT code, r²SCAN single point (7 atoms, 240 k-points): 18 s on 16 vCPUs (AMD EPYC).", "Our DFT code, r²SCAN single point with band energies (7 atoms, 4×4×4 k-mesh, bands at 196 k-points): 18 s on 16 vCPUs (AMD EPYC).", "Our DFT code, r²SCAN single point with band energies (7 atoms, 4×4×4 k-mesh, bands at 7 k-points): 17 s on 4 vCPUs (AMD EPYC).", "Our DFT code, HSE06 single point with band energies (7 atoms, 100 k-points, bands at 2 k-points): 4.0 min on 16 vCPUs (AMD EPYC).", "Our DFT code, r²SCAN single point with band energies (7 atoms, 100 k-points, bands at 4 k-points): 18 s on 4 vCPUs (AMD EPYC).", "Our DFT code, r²SCAN DFPT Γ-point phonons, permittivity and Born charges with their ground state (7 atoms, 150 k-points, 648-point k-mesh for the density and further k-points of its own for the field's response): 4.7 min on 16 vCPUs (AMD EPYC).", "pydefect, finite-size charge corrections, 20 runs: 2 to 3 s each on 4 vCPUs, summing to 42 s.", "Its runs, timed or not, include those on the perfect crystal, and the semilocal search for the defect's structures."]}}